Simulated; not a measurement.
{"formula": "LiRh", "space_group": "P-6m2", "property": "electron–phonon coupling and superconductivity", "method": {"name": "An attempt at harmonic phonons and their coupling to the electrons by linear response in r²SCAN, without spin–orbit coupling, and then at the isotropic Eliashberg equations, with an assumed μ* of 0.13, the conventional value (arXiv:cond-mat/9604124), which we take at the phonons' root mean square energy", "program": "dft", "known_error": "In our tests on 39 superconductors it gave 0.3 to 5.5 times the measured transition temperature, and typically 1.3 times, on 20 its λ was typically 1.5 times the value inferred from experiment, and a few metals that hardly superconduct, or don't, got transitions of up to 12 K."}, "caution": "Some of these results are doubtful; see the notes after them.", "structure": {"cell": {"a": 2.646, "c": 4.328}, "sites": [["Li", "1a", 0, 0, 0], ["Rh", "1d", "1/3", "2/3", 0.5]], "relaxed_in": "r²SCAN", "starting_structure": "a calculated one from the Materials Project"}, "values": {"electron_phonon_coupling_lambda": null, "superconducting_temperature_K": null}, "measured": ["The measured Sommerfeld coefficient is 7.2 mJ/K² per mole of formula units, at low temperatures, from the specific heat, on single crystals (Jesche and Canfield, arXiv:1402.6004, 2014).", "A measured coefficient includes the enhancement of the electrons' mass by phonons and by spin fluctuations."], "ground_state": {"method": "r²SCAN", "program": "dft", "energy_above_hull_meV_per_atom": 0, "magnetic_order": "antiferromagnetic", "kind_of_order_is_decided_in_this_method": false}, "notes_on_the_results": {"notes": ["No value is given. The ground state has moments, which a run in PBEsol didn't keep, and this calculation is of the crystal without them.", "The run's numbers follow all the same. They may be far off.", "The DFT code relaxed the crystal again in r²SCAN, where its volume is 0.3% smaller. Linear response gave its harmonic phonons and their coupling to the electrons, on a mesh that stands for a supercell 13 Å wide. The electrons' smearing of 0.4 eV, with which the phonons were calculated, can hide a weak charge-density wave. For the sums over the Fermi surface, the phonons and their coupling were interpolated onto a much denser mesh.", "Coupling: λ = 0.35, with 0.76 states per eV per atom at r²SCAN's Fermi level. The phonons that couple have a logarithmic mean of 16.3 meV and a root mean square of 18.7 meV, so λ⟨ω²⟩ = 124 meV². That product goes inversely as the mass of the atoms that move, so it weighs light atoms most, and compares the strength of scattering only between crystals of like masses. The highest phonon is 62.0 meV.", "Phonons under 15.7 meV give half of λ. By wavevector, the 33% of the zone that couples most strongly gives half. The three lowest of the 6 branches give 97%. By the atoms that move, Li gives 0.02 and Rh gives 0.34.", "Transition: the isotropic Eliashberg equations give none down to 0.1 K with an assumed repulsion of μ* = 0.13, and 0.32 K with 0.10. The anisotropic equations, which let the gap vary over the Fermi surface as it can in a clean crystal, and follow the density of states away from the Fermi level, give 2.0 K. So large a difference may rest on the coupling between a few states, which the mesh may not resolve.", "The coupling makes the electrons 1 + λ = 1.35 times as heavy, and with that their heat capacity over the temperature is γ = 4.83 mJ/(mol K²) per formula unit. The bands alone give a plasma energy of E = 7.3 eV and a Fermi speed of v = 0.59 × 10⁶ m/s, in the mean over directions. With no isotropic transition, no gap, penetration depth or coherence length is given.", "With an eighth of the points on the mesh for the Fermi surface, λ comes out within 1%. The full mesh's density of states is within 3% of the converged one. The phonons' own mesh wasn't refined. The phonons were calculated directly at none of the wavevectors that would double the primitive cell, so an instability there could be missed.", "The remaining notes are on the crystal's structure and ground state.", "The magnetic order is undecided, since the lowest states are too close to rank with confidence. DFT often gives a metal weak moments that the real one lacks, so this one's may not be real.", "The ground state leaves out spin–orbit coupling, which is strong on Rh, and can change or remove the moments, and with them the order and any gap."]}, "run_times": {"this_property": ["r²SCAN single point (2 atoms, 486 k-points): 3 s on 4 vCPUs (AMD EPYC).", "r²SCAN relaxation, 2 runs (2 atoms): 11 s (4,332 k-points, 7 steps) and 13 s (9,375 k-points, 4 steps) on 4 vCPUs.", "r²SCAN DFPT electron–phonon coupling with its ground state, Boltzmann resistivity and Eliashberg equations (2 atoms, 2,025 k-points, 75-point q-mesh, 38,400-point fine k- and q-mesh): 4.2 min on 16 vCPUs (AMD EPYC).", "Together these used 70 vCPU-minutes."]}}